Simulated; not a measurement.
{"formula": "EuTa2O6", "space_group": "P4/mmm", "property": "magnetic ground state among collinear orders", "method": {"name": "r²SCAN", "program": "dft", "known_error": "On compounds whose moments are Eu's in our tests, it told rightly whether a magnet has a net moment or is an antiferromagnet in 40 of 65, gave a net moment to 25 of the 51 antiferromagnets, and gave moments to all 6 that have no magnetic order. Its competing phases and elements may have used one too. Put on one zero, their energies agreed within 0.13 meV per atom in nine of ten, but about one magnetic run in fifty ended in another state."}, "notes": ["The moments are spins alone, and a site's is that within a sphere whose radius is about 0.4 of its atom's shortest bond.", "The values with spin–orbit coupling rest on a further run, with no atom moved and the spins started along c. All the others leave it out.", "A real form can lie above another if it is made at high pressure or temperature. DFT can also misrank two forms, as r²SCAN puts rutile above anatase, and hcp Co above bcc.", "r²SCAN can make the volume of a compound of divalent Eu 5% too small.", "r²SCAN can choose the wrong magnetic order in a metal."], "caution": "Some of these results are doubtful; see the notes after them.", "structure": {"cell": {"a": 3.932, "c": 7.954}, "sites": [["Eu", "1a", 0, 0, 0], ["Ta", "2h", 0.5, 0.5, 0.2599], ["O", "1c", 0.5, 0.5, 0], ["O", "1d", 0.5, 0.5, 0.5], ["O", "4i", 0, 0.5, 0.2299]], "relaxed_in": "r²SCAN", "starting_structure": "a calculated one from the Materials Project"}, "values": {"magnetic_order": "antiferromagnetic", "kind_of_order_is_decided_in_this_method": true, "net_moment_μB_per_formula_unit": 0.0, "site_moments_μB": {"Eu": [6.66, -6.66]}, "with_spin_orbit": {"sizes_of_spin_moments_μB": {"Eu": 6.63}}, "without_it_on_the_same_k_points": {"sizes_of_spin_moments_μB": {"Eu": 6.67}}, "list_of_orders": [{"order": "the ground state's order (spins opposed in all of the Eu–Eu pairs at 3.93 Å, none at 5.56 Å and none at 7.95 Å)", "energy_meV_per_magnetic_atom": -5.8}, {"order": "spins opposed in all of the Eu–Eu pairs at 3.93 Å, none at 5.56 Å and all at 7.95 Å", "energy_meV_per_magnetic_atom": -5.7}, {"order": "spins opposed in half of the Eu–Eu pairs at 3.93 Å, all at 5.56 Å and all at 7.95 Å", "energy_meV_per_magnetic_atom": -0.3}, {"order": "spins opposed in half of the Eu–Eu pairs at 3.93 Å, all at 5.56 Å and none at 7.95 Å", "energy_meV_per_magnetic_atom": -0.1}, {"order": "parallel spins", "energy_meV_per_magnetic_atom": 0}]}, "ground_state": {"method": "r²SCAN", "program": "dft", "energy_above_hull_meV_per_atom": 22}, "notes_on_the_results": {"notes": ["By their coarse meshes of k-points, the list's energies can be several meV off.", "The crystal lies 22 meV per atom above another structure of this formula, a measured one (COD 9015926) in space group Pnma.", "Spins are opposed in all of the Eu–Eu pairs at 3.93 Å and in none at 5.56 Å. The spins form alternating (110) layers, 2.8 Å apart. The pairs that O bridges at over 140° are Eu–O–Eu at 5.56 Å (180°), all parallel.", "This is the lowest state found from 15 collinear starts. The list's distances and energies, per Eu, are from rougher runs with fewer k-points, on the structure relaxed from parallel spins. With the full k-points, and relaxed only where that promised a gain, this state lies 4.5 meV per Eu below parallel spins. Relaxing this order promised next to no gain, so its structure is the one to which the parallel start relaxed. The list leaves out further states, from −0.1 up.", "r²SCAN puts europium's filled 4f states too high, which often closes a gap. In that functional the crystal's electrons nearly fill whole bands, so the real one may well be a semiconductor.", "Spin–orbit coupling takes the ground state's density of states at the Fermi level from 0.26 to 0.00 per eV per atom."]}}